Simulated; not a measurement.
{"fragment": "CH2OH", "formula": "CH3O", "covered_by": "(Cp)*, 3 in the cell, or 1.7 a nm²", "abbreviations": {"Cp": "cyclopentadienyl, C5H5"}, "face": "Rh(211)", "about": "Part of a network of reactions for the thermal atomic layer deposition of Rh on itself. The slab was cut from the crystal at rev-vdW-DF2's lattice (a = 3.811 Å), and is 8.4 Å thick, with its lowest 50% of atoms held. It has (111) terraces three atoms wide, between (100) steps. In rev-vdW-DF2's tests of this slab with Cl, CO and an adatom, a finer k-mesh than the energies' moved an energy of adsorption by up to 0.02 eV (1.3%), a wider cell (where the site was the same) by 0.006 eV (0.4%), and more held layers by 0.03 eV (1.7%), where the percentages are of those energies' mean size. The clean slab has no moment in rev-vdW-DF2, but r²SCAN+rVV10 has a magnetic state that is 2 meV an atom lower, which isn't used.", "method": "Plane-wave PAW DFT in our DFT code. rev-vdW-DF2 made the structures and vibrations, from starts that learned potentials proposed, and r²SCAN+rVV10, optB88-vdW and RPBE are single points on those structures. optB88-vdW is close kin to rev-vdW-DF2, so their agreement shows little. RPBE has no dispersion, so it binds large fragments too weakly, to the slab and to each other. A star marks what is adsorbed. Energies are electronic, with no zero-point energy unless they say so. PET-MAD ran with D3 dispersion. The slab is Rh120, with its lowest 60 atoms held, in a cell of 1.78 nm² by 25 Å, with a dipole correction. Its k-mesh is 2×2 shifted for structures and 2×2 shifted for energies, which are extrapolated from a Gaussian smearing of 0.2 eV. Each energy had a search for lower electronic states. rev-vdW-DF2's also tested for a magnet, and the other methods have spin only where it found one. In a bond or a structure the slab's atoms are marked (s) and the layer's (l), and z is from the slab's highest atom under the layer alone. Atoms count as bonded within 1.22 times the sum of their covalent radii plus 0.1 Å, and hollows of different stacking aren't told apart. Wavenumbers are with the slab held still, so by the reduced mass the stretch of a bond to one of its atoms is too low, by up to about half where that atom is much the lighter. The layer is held still too, so the stretch of a heavy atom's bond to one of its light atoms can be several times too low. The layer's copies are spectators, and whatever the equation names is added to them. Every structure has that same count, which stay whole on the slab but are arranged anew, and its energy is taken against the layer alone, as its own search arranged it, which needn't be the lowest way. What is added can squeeze the spectators into the rest of a small cell, which can cost more than on a wide face at this coverage. Only a metal atom that is added, bare or in a complex, may bond to spectators, and not if one of its ligands is their like. Any other bond to one counts as another species, and so as another step. Whether such a layer would form, or last at a process's temperature, isn't tested here.", "the_layer_alone_in_rev-vdW-DF2": {"copies_by_their_bonds": {"C to 1 Rh (×5)": 3}}, "known_errors": ["Against 9 binding energies of H, O and small molecules on Ru, Rh and Ir, derived from measurements, the mean absolute error was 0.33 eV (29% of the mean size) in rev-vdW-DF2, 0.49 (43%) in r²SCAN+rVV10, 0.33 (29%) in optB88-vdW and 0.29 (25%) in RPBE. In rev-vdW-DF2, all of them were too strong. RPBE's error is mostly that of NH₃ and two alkanes, which it binds too weakly or not at all. In rev-vdW-DF2, 7 differences between them of over 0.2 eV (0.61 on average) were 25% off, and 100% had the right sign. So rev-vdW-DF2 missed our pass mark (0.2 eV and 25%, with differences under 50% off and 85% right in sign). Trends between faces are barely tested. No measured case had a halogen, a precursor or a large ligand, or was on Mo or a compound.", "That check is of clean faces. Among spectators only two values were checked, water's binding among O on Ru and CO's barrier to burning among O on Rh (with 0.44 of a layer, against the measured 0.5), and the mean absolute error was 0.18 eV (20% of the mean size) in rev-vdW-DF2, 0.33 (37%) in r²SCAN+rVV10, 0.18 (21%) in optB88-vdW and 0.27 (30%) in RPBE. These are too few for a pass.", "A lower arrangement may exist. A fragment that is no step's reactant has seldom had such a start.", "Of 161 random states and tops on covered faces, a search twice as long from another seed found one lower by over 0.1 eV for 29 (18%), by 1.12 eV at most, and only a higher one for 25. It found one for 1 of the 2 that had none.", "In 14 random cases with no spin in the narrower cells, VASP's r²SCAN+rVV10 gave the saddles' heights over their two ends within 0.008 eV of this program's on average (1.0% of their mean size), and 0.04 eV at worst."], "search": "The learned potential PET-MAD relaxed 66 starts, and then 32 changes to the lowest. Some were set aside, as it bonded to a spectator (5 starts). Another learned potential relaxed the lowest again. DFT relaxed 4 of the proposed structures.", "reaction": "CH4(g) + H2O(g) → CH2OH* + 1.5 H2(g)", "its_energy_eV": {"covered": {"rev-vdW-DF2": 0.66, "r²SCAN+rVV10": 0.64, "optB88-vdW": 0.63, "RPBE": 1.51, "range": "0.88 eV, 102% of their mean size (0.03 eV without RPBE)", "signs": "agree"}, "clean": {"rev-vdW-DF2": 0.56, "r²SCAN+rVV10": 0.53, "optB88-vdW": 0.54, "RPBE": 1.35}}, "rise_from_the_clean_face_eV": {"rev-vdW-DF2": 0.1, "r²SCAN+rVV10": 0.11, "optB88-vdW": 0.09, "RPBE": 0.16, "range": "0.07 eV, 61% of their mean size (0.02 eV without RPBE)", "signs": "agree"}, "in_rev-vdW-DF2": {"bonded": "C to 1 Rh; O to 1 Rh", "bonded_on_the_clean_face": "C to 1 Rh; O to 1 Rh", "bonds_to_the_slab_Å": {"C1–Rh(s)": [2.04], "O4–Rh(s)": [2.26]}, "own_bonds_Å": {"C1–H2": 1.1, "C1–H3": 1.1, "C1–O4": 1.45, "O4–H5": 0.99}, "bader_charge_e": -0.12, "bader_charges_e": {"C1": 0.3, "H2": 0.02, "H3": 0.03, "O4": -1.02, "H5": 0.55}, "work_function_eV": {"the_layer_alone": 4.18, "with_it": 4.13}, "wavenumbers_cm-1": "83 136 159 272 485 582 671 860 1061 1101 1296 1379 2933 3012 3278", "to_the_nearest_spectators_Å": ["H2–H(l) 2.10", "H2–H(l) 2.90", "H5–H(l) 3.69"], "structure_Å": "C1 0.00 0.00 1.71; H2 0.74 0.80 1.87; H3 -0.75 -0.04 2.52; O4 0.66 -1.29 1.69; H5 1.50 -1.19 1.17; Rh(s) -1.02 0.33 -0.03; Rh(s) -0.43 -2.27 -0.03; H(l) 2.17 2.34 1.82; H(l) -0.68 3.22 2.59; H(l) 3.27 -4.38 1.63"}, "notes": ["Some of the clean face's values are from a cell of another width."], "run_times": ["a search for a fragment's layers with the learned potential PET-MAD (220 atoms): 8,551 s on 16 vCPUs (AMD EPYC).", "anneals by molecular dynamics, and relaxations with a learned potential, and not DFT (150 atoms): 144 s on one shared H100.", "relaxations with a learned potential, and not DFT, 2 runs (150 to 155 atoms): 2 s each on one shared H100.", "rev-vdW-DF2 relaxation of a slab in our DFT code, 9 runs (150 to 155 atoms): 298 to 1,028 s each on 16 vCPUs (AMD EPYC, Intel Xeon).", "rev-vdW-DF2 single point on a slab in our DFT code, with a search for lower electronic states, 4 runs (150 to 155 atoms): 117 to 520 s each on 16 vCPUs (AMD EPYC, Intel Xeon).", "a search for a fragment's poses with the learned potential PET-MAD (125 atoms): 189 s on 16 vCPUs (AMD EPYC).", "a search for a fragment's poses among spectators with the learned potential PET-MAD (155 atoms): 744 s on 16 vCPUs (AMD EPYC).", "r²SCAN+rVV10 single point on a slab in our DFT code, with a search for lower electronic states, 2 runs (150 to 155 atoms): 335 to 738 s each on 16 vCPUs (AMD EPYC, Intel Xeon).", "optB88-vdW single point on a slab in our DFT code, with a search for lower electronic states, 2 runs (150 to 155 atoms): 124 to 198 s each on 16 vCPUs (Intel Xeon).", "RPBE single point on a slab in our DFT code, with a search for lower electronic states, 2 runs (150 to 155 atoms): 78 to 79 s each on 16 vCPUs (AMD EPYC).", "rev-vdW-DF2 force constants of an adsorbate by finite differences in our DFT code (155 atoms): 2,414 s on 16 vCPUs (Intel Xeon)."]}